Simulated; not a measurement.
{"formula": "Mg2Ga2SeS4", "space_group": "P-3m1", "property": "point defect", "of": {"defect": "Yb on Mg's site"}, "method": {"name": "r²SCAN+rVV10 supercell at one k-point, searched from several starting structures in PBEsol, corrected for its size, and set against HSE06's band edges", "program": "VASP 6.6.1, with our DFT code for the band edges and the permittivity, and pydefect 0.10.1 for the correction", "known_error": "Levels of a 4f shell weren't checked against measurement, but in r²SCAN Eu's lay 1.1 and 2.9 eV nearer the valence band, in two crystals, than an empirical model of spectra puts them; formation energies were 0.5 eV off for Schottky and Frenkel pairs, nearly all in halides, and a like calculation of neutral oxygen vacancies was 0.8 eV off."}, "notes": ["Charges from +2 to −2 were calculated, in a supercell of 63 atoms whose images lie 9.9 Å apart. There, at one mean-value k-point, away from Γ, VASP relaxed 16 defect structures with PBEsol, and then, with r²SCAN+rVV10, the best at each charge that the defect held. A relaxation stops, often at its first step in the second functional, once it is predicted to gain under 4 meV more in the first or 8 meV in the second, and that gain is counted. One that runs out of steps may have up to 50 meV left. The size correction (after Kumagai and Oba) uses a static permittivity of 7.3 to 10.8 by axis.", "An electron that might trap itself beside it wasn't sought. Only the nearest neighbours are listed, so longer bonds may be left out."], "caution": "Some of these results are doubtful; see the notes after them.", "values": {"stable_charges": null, "transition_levels": null, "formation_energy_with_fermi_level_at_valence_band_top_eV": null, "formation_energy_with_fermi_level_in_mid_gap_eV": null}, "structure": {"cell": {"a": 3.734, "c": 15.343}, "sites": [["Mg", "2d", "1/3", "2/3", 0.1056], ["Ga", "2d", "1/3", "2/3", 0.6661], ["Se", "1a", 0, 0, 0], ["S", "2d", "1/3", "2/3", 0.3971], ["S", "2d", "1/3", "2/3", 0.8084]], "relaxed_in": "r²SCAN+rVV10", "starting_structure": "a calculated one, made by putting other elements into a structure from the Materials Project or the Crystallography Open Database and relaxing it with the learned potential PET-OMat"}, "ground_state": {"method": "r²SCAN+rVV10", "program": "our DFT code", "energy_above_hull_meV_per_atom": 42, "magnetic_order": "none"}, "notes_on_the_results": {"notes": ["The band edges are HSE06's, by our DFT code, 1.3 eV apart. Aligned by the mean electrostatic potential, HSE06's valence-band top lies 0.27 eV below r²SCAN+rVV10's, and its conduction-band bottom 0.19 eV above r²SCAN+rVV10's, whose gap is 0.88 eV with the supercell's settings. Unless it is said below, a deep level stays put while those edges move, so its depth changes by that edge's shift.", "The defect's levels aren't settled, since at a charge of +2, −1 and −2 a run didn't finish or didn't settle.", "The study goes on without counting those runs of the defect, so none of the numbers below is settled. That leaves no calculated state at a charge of −1, though one there may be stable. It may lie far lower, so any formation energy below may be far too high, and any charge beyond those that were calculated is a guess. As the Fermi level rises through the gap, the defect's charge goes from +1 to 0. (+1/0) lies 1.00 eV above the valence-band top and 0.34 eV below the conduction-band bottom.", "At a charge of 0, it has 3 S at 2.67 Å and 3 Se at 2.80 Å, where Mg had 3 S at 2.53 Å and 3 Se at 2.70 Å. At a charge of +1, with one unpaired electron and 72% of the atoms' spin on one Yb, it has 3 S at 2.63 to 2.66 Å and 3 Se at 2.73 to 2.78 Å, where Mg had 3 S at 2.53 Å and 3 Se at 2.70 Å.", "Formation energy, not settled: 0.24 eV with the Fermi level in mid-gap (−0.43 eV at the valence-band top and 0.57 eV at the conduction-band bottom), under the conditions of growth that favour the defect most, with chemical potentials, counted from the elements at 0 K, of −3.94 eV for Yb and −2.27 eV for Mg, in equilibrium with solid MgS from the Materials Project, solid MgGa₂S₄ from the Materials Project, solid GaS from the Materials Project and solid Yb₆MgS₈ (structure by analogy). Where the energy is below zero, the defect would form until it had moved the Fermi level. These energies put the crystal 42 meV per atom above its competing phases of other formulas, so it is taken as level with them, which narrows the chemical potentials' range or fixes them.", "At a charge of 0 the defect can capture a hole from the valence-band top, which frees 1.00 eV. Its luminescence isn't settled, since its levels aren't, so these numbers are only for information. The atoms then move, by 1.5 amu^½ Å in mass-weighted distance, and give 0.23 eV to phonons, so the emission peaks at 0.78 eV. Of that relaxation, 0.15 eV is the correction for the cell's size, mostly for the ions' polarisation beyond it. The motion and its forces are only those within the cell. They relax too little within the cell for the phonons' energy to be told from noise, but by a classical estimate the band is 0.25 eV wide at half its height at 300 K. As it came, that energy is 40 meV, for a Huang–Rhys factor of 5.6, which is only for information. The two states' parabolas cross 0.67 eV up, which is the classical barrier to capture without light. Any error in HSE06's gap passes into these energies.", "At a charge of +2, −1 and −2 at least one starting structure didn't settle, or rearranged the whole cell, and is left out. Where Yb has a partly filled d or f shell, its levels are less sure, since r²SCAN misplaces such a shell. Spin–orbit coupling is left out, though it is strong in the f shell of Yb. Not every starting structure settled in the search for a distortion that traps a hole at a charge of 0, so a lower state at a charge of +1 may have been missed.", "The remaining notes are on the crystal's structure and ground state.", "At its size, the gap in r²SCAN+rVV10 is typically 20 to 40% too narrow, by our tests, and can be under half the real one."]}, "run_times": {"this_property": ["Our DFT code, r²SCAN single point (9 atoms, 72 k-points): 4 s on 4 vCPUs (Intel Xeon 6975P-C).", "Our DFT code, r²SCAN single point (9 atoms, 300 k-points): 3 s on 16 vCPUs (AMD EPYC).", "Our DFT code, r²SCAN single point with band energies, 3 runs (9 atoms, 144 k-points): from 10 s (bands at 4 k-points) to 38 s (bands at 95 k-points) on 4 vCPUs, summing to 61 s.", "Our DFT code, HSE06 single point (9 atoms, 98 k-points): 23 s on 16 vCPUs (Intel Xeon).", "Our DFT code, r²SCAN DFPT Γ-point phonons, permittivity and Born charges with their ground state (9 atoms, 144 k-points, 432-point k-mesh for the density and further k-points of its own for the field's response): 3.1 min on 4 vCPUs (Intel Xeon 6975P-C).", "pydefect, finite-size charge corrections, 13 runs: 1 to 3 s each on 4 vCPUs, summing to 27 s.", "Its runs, timed or not, include those on the perfect crystal, and any on an element, but not those behind its hull of competing phases."]}}